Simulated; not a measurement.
{"property": "core-level binding energies and their shifts (XPS)", "surface": "hydroxylated monoclinic HfO₂(-111), with 2.3 terminal OH and 2.3 bridging OH per nm²", "species": "triazole (1,2,4-triazole), adsorbed whole. 1 of its N is bonded to 1 Hf of the surface. It donates 1 hydrogen bond.", "structure_from": "r²SCAN+rVV10 in our DFT code relaxed it, after a search with a learned potential. It's the lowest structure found in which the adsorbate stays whole, and its reactions, which may lead lower, weren't searched for. In that functional it lies at -1.66 eV from the clean slab and the free adsorbate.", "series": ["Core levels after adsorption of aromatic rings on hydroxylated monoclinic HfO₂(-111), with 2.3 terminal OH and 2.3 bridging OH per nm², changing the ring", "Core levels after adsorption of triazole on hydroxylated crystalline oxides, changing the oxide", "Core levels after adsorption of triazole on the metals, nitrides and oxides that meet in selective deposition, changing the surface"], "slab": "The slab was cut from the bulk crystal, with 3 trilayers, of which the lowest is held. Water was split on it, at places that were sought with the learned potential PET-MAD and ranked in r²SCAN+rVV10. Its back has the same ending, which is held too. Here its cell has 15 H, 78 O, 36 Hf, 2 C and 3 N in all, on 1.31 nm², which makes 0.76 of the added species per nm². A terminal OH can lean over to bridge two Hf at almost no change of energy, so an adsorbate can move it. On the like face of ZrO₂ every OH is bridging.", "definition": "A binding energy is the energy that takes one electron out of that atom's core shell, with the other electrons relaxed and the nuclei held, as in the main line of an X-ray photoelectron spectrum (XPS). It counts from the clean face's vacuum level, with the substrate's own lines held where they are on the clean face, as spectra are aligned in practice. A measured spectrum counts from the sample's Fermi level, and so lies several eV lower, so it's the distances between the lines here, the substrate's included, that compare with one. A shift is this line less the other, so that a positive one is a higher binding energy. Its initial-state part is the change in the depth of the shell's Kohn–Sham level without a hole, and its final-state part is the rest, which is negative where the hole is better screened. Satellites, multiplets and vibrations are left out.", "method": "Plane-wave PAW DFT in VASP 6.6.1, in r²SCAN, HSE06 and PBEsol, all on that one structure, with a cutoff of 450 eV, real-space projectors, Gaussian smearing of 0.05 eV, the Γ point, and the Coulomb kernel cut off across the vacuum. The PAW files are H, O, Hf_sv_GW, C and N_GW. Each energy is the difference of two self-consistent total energies, with and without the hole (ΔSCF). The hole is spherical and has no spin, and the rest of the core is frozen. The runs have no spin. The electron leaves the slab. Our own classical correction turns the thin slab, with a hole in every cell, into a thick solid with one hole. It treats the hole as a charge in a layered dielectric (after Komsa and Pasquarello, Phys. Rev. Lett. 110, 095505, 2013), whose permittivity is the slab's own answer to a field in r²SCAN. With a hole the bands' fillings are held, with few or no empty bands, so VASP's warnings of too few bands and of their order are expected. The energy is minimised until a step gains under 3 meV, or for at most 16 steps (twice, if those still gain over 30), in PBEsol from the ground state's orbitals, and then in each other functional from the last one's. That aims at the state which grows out of the ground state, though where the hole pulls an empty level down, electrons can drift into it. Charges are Bader's, from critic2, and count the hole's own. They're only a rough guide to a shift, since a hole makes its atom's basin swell, and the border between two atoms of one element moves easily. So a species' gain of Bader electrons overstates what the hole draws from the slab, most of all where its atom is bonded to the surface. A bond here is a distance within about 0.4 Å of the sum of two covalent radii.", "scale": "The calculation gives only differences, so each functional is made to match one measured line of each element, which no shift depends on: N 1s at 405.52 eV in NH3 gas (as given by Jana and Herbert, 2023); C 1s at 290.84 eV in CH4 gas (as given by Wang and Chong, 2025); Hf 4f7/2 at 14.2 eV from the Fermi level in hafnium (as given by the X-Ray Data Booklet), with HSE06 made to match r²SCAN on HfCl4 gas instead; O 1s at 539.9 eV in H2O gas (as given by Ozaki et al., 2016). ", "known_errors": "Our lab check was on OH, water and small molecules on oxides, half of them on TiO₂. r²SCAN missed 14 measured shifts between two lines of one element in one sample by 0.30 eV on average, or 11% of their mean size (HSE06 by 0.31 eV and PBEsol by 0.29 eV), and by 1.1 at most, and had the right sign in 14 of the 14 of 0.2 eV or more. It missed 4 distances between lines of unlike elements by 0.34 eV on average, or 0.16% (HSE06 by 0.26 eV and PBEsol by 0.53 eV), and by 0.5 at most. That met our own marks. It had no case like this one, with such a species on this sort of substrate, so these values' errors may be larger. A transition metal's own line in a compound is less sure: r²SCAN missed 6 measured shifts of Ti, Cr, Fe and Co between gases by 0.45 eV on average, or 18% (HSE06 by 0.30 eV). The scale of Hf is set in a metallic crystal, and carries over to other materials less well. On such scales r²SCAN's binding energies of gases were off from measurements by -0.1 to +0.1 eV for Sn, -1.2 to -0.3 eV for Ti, -1.1 to -0.3 eV for Cr, +0.3 to +0.4 eV for Fe and +0.2 to +0.9 eV for Co (at most 0.3%), and no other element was tested. A distance between such a line and another element's has that error too, and shifts between like compounds should be surer. On the molecules by which we chose the PAW files, r²SCAN's shifts differed on average from those of all-electron PySCF, whose whole core relaxes, by 0.04 eV for N (1%; 8 molecules; 0.02 eV in the final-state part alone), 0.05 eV for C (1%; 10 molecules; 0.03 eV in the final-state part alone), 0.04 eV for Hf (2%; 3 molecules; 0.25 eV in the final-state part alone) and 0.03 eV for O (2%; 8 molecules; 0.05 eV in the final-state part alone). In tests on a few insulators and semiconductors, a line moved by 0.03 eV on average and 0.16 at most with the holes twice as far apart, at the same coverage (21 holes, in PBEsol); by 0.03 eV on average and 0.10 at most with a thicker slab (9 holes, in PBEsol); by 0.01 eV on average and 0.08 at most with a finer k-mesh (15 holes, in PBEsol); by 0.03 eV on average and 0.13 at most with a cutoff of 600 eV and exact projectors (9 holes, in r²SCAN). Between our thin slabs of one compound, the distance of the substrate's own lines from each other varies by up to about 0.4 eV (0.7 in SrTiO₃). No shift of a surface species from a free molecule was checked against measurements, and such a one also has the error of the face's vacuum level. The lines are for this coverage, and include the field of the species in the other cells. In three PBEsol tests outside metals, a quarter of the coverage moved a line by 0.14 to 0.37 eV, or 14 to 27% of the species' change to the vacuum level. A line also depends on its structure: bonds 0.02 Å shorter moved one molecule's Hf 4f by 0.22 eV.", "substrate": {"about": "Its own lines are of a hole on one atom near the clean slab's middle, which is only 5 Å under its outermost atoms, moved by their initial-state shifts to the mean of that element's atoms there.", "binding_energy_eV": {"Hf 4f7/2": {"r²SCAN": 21.33, "HSE06": 21.31, "PBEsol": 20.97}, "O 1s": {"r²SCAN": 535.2, "HSE06": 535.2, "PBEsol": 535.35}}, "standard_deviation_of_those_atoms'_levels_in_r²SCAN_eV": {"Hf": 0.05, "O": 0.21}, "electronic_permittivity_in_the_slab's_middle_in_r²SCAN": 4.5, "change_of_the_vacuum_level_from_the_clean_face's_in_r²SCAN_eV": -0.09}, "lines": [{"line": "N 1s", "atom": "N1", "which_is": "N in triazole, bonded to C and N, and to Hf of the surface", "atoms_like_it_with_itself": 1, "bond_lengths_ang": {"C": [1.33], "N": [1.35], "surface Hf": [2.34]}, "height_over_the_clean_face's_outermost_heavy_atom_ang": 0.5, "binding_energy_eV": {"r²SCAN": 405.43, "HSE06": 405.52, "PBEsol": 405.49}, "shifts": [{"from": "free triazole's N bonded to C and N", "eV": {"r²SCAN": -0.36, "HSE06": -0.35, "PBEsol": -0.42}, "initial-state_part_in_r²SCAN_eV": 1.12, "final-state_part_in_r²SCAN_eV": -1.48}], "in_r²SCAN": {"bader_charge_without_and_with_the_hole_e": [-0.83, -0.82], "species'_gain_of_bader_electrons_with_the_hole": 0.15, "correction_for_the_hole's_images_already_included_eV": 2.74}}, {"line": "C 1s", "atom": "C2", "which_is": "C in triazole, bonded to H and 2 N", "atoms_like_it_with_itself": 1, "bond_lengths_ang": {"H": [1.08], "N": [1.33, 1.34]}, "height_over_the_clean_face's_outermost_heavy_atom_ang": 1.5, "binding_energy_eV": {"r²SCAN": 291.63, "HSE06": 291.77, "PBEsol": 291.58}, "shifts": [{"from": "free triazole's C bonded to H and 2 N (the one at 292.12 eV in r²SCAN, 1.32 and 1.36 Å from its heavy neighbours)", "eV": {"r²SCAN": -0.48, "HSE06": -0.44, "PBEsol": -0.58}, "initial-state_part_in_r²SCAN_eV": 0.87, "final-state_part_in_r²SCAN_eV": -1.35}], "in_r²SCAN": {"bader_charge_without_and_with_the_hole_e": [1.09, -0.19], "species'_gain_of_bader_electrons_with_the_hole": 0.13, "correction_for_the_hole's_images_already_included_eV": 2.78}}, {"line": "C 1s", "atom": "C3", "which_is": "C in triazole, bonded to H and 2 N", "atoms_like_it_with_itself": 1, "bond_lengths_ang": {"H": [1.08], "N": [1.33, 1.33]}, "height_over_the_clean_face's_outermost_heavy_atom_ang": 2.3, "binding_energy_eV": {"r²SCAN": 292.09, "HSE06": 292.23, "PBEsol": 292.02}, "shifts": [{"from": "free triazole's C bonded to H and 2 N (the one at 292.76 eV in r²SCAN, 1.32 and 1.34 Å from its heavy neighbours)", "eV": {"r²SCAN": -0.67, "HSE06": -0.63, "PBEsol": -0.75}, "initial-state_part_in_r²SCAN_eV": 0.57, "final-state_part_in_r²SCAN_eV": -1.24}], "in_r²SCAN": {"bader_charge_without_and_with_the_hole_e": [1.12, -0.18], "species'_gain_of_bader_electrons_with_the_hole": 0.13, "correction_for_the_hole's_images_already_included_eV": 2.84}}, {"line": "N 1s", "atom": "N4", "which_is": "N in triazole, bonded to H, C and N", "atoms_like_it_with_itself": 1, "bond_lengths_ang": {"H": [1.03], "C": [1.33], "N": [1.35]}, "hydrogen_bonds": ["donated to O, 1.83 Å from the H"], "height_over_the_clean_face's_outermost_heavy_atom_ang": 1.0, "binding_energy_eV": {"r²SCAN": 406.54, "HSE06": 406.6, "PBEsol": 406.53}, "shifts": [{"from": "free triazole's N bonded to H, C and N", "eV": {"r²SCAN": -1.1, "HSE06": -1.08, "PBEsol": -1.18}, "initial-state_part_in_r²SCAN_eV": 0.32, "final-state_part_in_r²SCAN_eV": -1.42}], "in_r²SCAN": {"bader_charge_without_and_with_the_hole_e": [-0.91, -0.96], "species'_gain_of_bader_electrons_with_the_hole": 0.14, "correction_for_the_hole's_images_already_included_eV": 2.76}}, {"line": "N 1s", "atom": "N5", "which_is": "N in triazole, bonded to 2 C", "atoms_like_it_with_itself": 1, "bond_lengths_ang": {"C": [1.33, 1.34]}, "height_over_the_clean_face's_outermost_heavy_atom_ang": 2.7, "binding_energy_eV": {"r²SCAN": 404.38, "HSE06": 404.44, "PBEsol": 404.41}, "shifts": [{"from": "free triazole's N bonded to 2 C", "eV": {"r²SCAN": -0.63, "HSE06": -0.6, "PBEsol": -0.7}, "initial-state_part_in_r²SCAN_eV": 0.56, "final-state_part_in_r²SCAN_eV": -1.19}], "in_r²SCAN": {"bader_charge_without_and_with_the_hole_e": [-1.25, -1.1], "species'_gain_of_bader_electrons_with_the_hole": 0.12, "correction_for_the_hole's_images_already_included_eV": 2.86}}, {"line": "Hf 4f7/2", "atom": "Hf6", "which_is": "surface Hf bonded to 6 O, and to N of the species", "atoms_like_it_with_itself": 1, "bond_lengths_ang": {"O": [2.06, 2.13, 2.13, 2.14, 2.18, 2.23], "species N": [2.34]}, "height_over_the_clean_face's_outermost_heavy_atom_ang": -1.8, "binding_energy_eV": {"r²SCAN": 21.44, "HSE06": 21.43, "PBEsol": 21.08}, "shifts": [{"from": "the substrate's own line", "eV": {"r²SCAN": 0.11, "HSE06": 0.12, "PBEsol": 0.11}, "initial-state_part_in_r²SCAN_eV": 0.06, "final-state_part_in_r²SCAN_eV": 0.05}], "in_r²SCAN": {"bader_charge_without_and_with_the_hole_e": [2.66, 2.8], "correction_for_the_hole's_images_already_included_eV": 2.32}}], "agreement_of_the_functionals": {"shifts_whose_sign_they_agree_on": 6, "shifts_whose_sign_they_disagree_on": 0, "their_mean_span": "0.09 eV, or 16% of the shifts' mean size"}, "clean_face's_top_atoms'_binding_energies_in_r²SCAN_eV": ["Hf bonded to 7 O, 1.9 Å deep: 21.28", "Hf bonded to 7 O, 2.2 Å deep: 21.59", "Hf bonded to 6 O, 1.9 Å deep: 21.52"], "structure": {"about": "In Å, with z along the outward normal. The atoms with lines are numbered, and the rest of the species and the slab's nearest atoms follow.", "cell_ang": [[11.87, 0.0, 0.0], [-4.945, 11.033, 0.0], [0.0, 0.0, 24.0]], "atoms": ["N1 0.00 0.00 0.00", "C2 -0.29 -0.78 1.03", "C3 1.01 0.65 1.82", "N4 0.84 0.92 0.53", "N5 0.31 -0.42 2.18", "Hf6 -0.39 -0.08 -2.31", "H -0.96 -1.62 0.93", "H 1.64 1.24 2.46", "H 1.22 1.68 -0.06", "O 1.80 3.07 -1.10", "O -0.31 -0.30 -4.36", "O 1.66 0.51 -2.27", "O -1.63 -1.69 -1.65", "O 0.73 -1.89 -2.46", "O -0.79 2.02 -1.86", "O -2.42 0.36 -3.10", "H 2.32 3.84 -0.72", "H -2.33 1.64 0.03", "O 2.47 -1.91 -0.49", "Hf 2.90 2.07 -2.75", "Hf 0.13 3.88 -2.23", "Hf 2.72 -1.35 -2.43", "Hf -3.39 -1.62 -2.72", "Hf -2.07 0.50 -5.21", "Hf -0.52 -3.50 -2.20", "Hf -2.87 2.33 -2.42"]}, "run_times": ["the ground state of a slab in VASP, in PBEsol and then r²SCAN and then HSE06, with its answer to a field (134 atoms): 2,722 s on 16 vCPUs (AMD EPYC).", "a core hole of a slab in VASP, in PBEsol and then r²SCAN and then HSE06, 6 runs (134 atoms): 1,684 to 3,036 s each on 16 vCPUs (AMD EPYC, Intel Xeon)."]}